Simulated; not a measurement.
{"formula": "NbNiCuAl", "space_group": "F-43m", "property": "Bader charges", "method": {"name": "r²SCAN, with Bader's analysis of the density", "program": "our DFT code", "known_error": "In our tests on over 100 crystals, our DFT code's and VASP's mean charges of an element differed by 0.01 e in the median, and by about 0.3 e at most, in perchlorates, where our DFT code's match a calculation with all the electrons."}, "notes": ["A Bader charge is not an oxidation state: in a salt it's usually smaller, and in an alloy it also counts how the atoms share the space.", "Our own script averages the atoms' charges, and gives any maximum of the density on a bond between two like atoms of a non-metal or metalloid to those atoms.", "Electrons between the atoms, as in an electride, count as an atom's unless the density has a maximum there."], "values": {"mean_charges_e": {"Nb": 1.05, "Ni": -1.36, "Cu": -1.03, "Al": 1.34}, "mean_basin_volumes_Å3": {"Nb": 14.0, "Ni": 16.4, "Cu": 15.3, "Al": 8.4}}, "structure": {"cell": {"a": 6.004}, "sites": [["Nb", "4a", 0, 0, 0], ["Ni", "4c", 0.25, 0.25, 0.25], ["Cu", "4d", 0.75, 0.75, 0.75], ["Al", "4b", 0.5, 0.5, 0.5]], "relaxed_in": "r²SCAN", "starting_structure": "a calculated one from the Open Quantum Materials Database"}, "ground_state": {"method": "r²SCAN", "program": "our DFT code", "energy_above_hull_meV_per_atom": 76, "magnetic_order": "none"}, "run_times": {"this_property": ["Our DFT code, r²SCAN single point with Bader charges (4 atoms, 16×16×16 k-mesh): 18 s on 4 vCPUs (Intel Xeon)."]}}